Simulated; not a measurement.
{"formula": "La7Pd3", "space_group": "P6_3mc", "property": "vacancy", "of": {"defect": "La vacancy", "site": ["La", "6c", 0.4634, 0.5366, 0.5159], "charge": 0}, "method": {"name": "r²SCAN supercell, relaxed in a fixed cell", "program": "dft", "known_error": "In 25 pure metals the vacancy's energy was 0.3 eV from the measured one on average and up to 1.1 eV off; no alloy or metallic compound was checked, and of magnetic compounds only two oxides, whose O vacancies were 0.3 and 0.9 eV too high."}, "notes": ["It is in a supercell of 60 atoms that repeats every 10.4 Å.", "In the compound the chemical potential of La is at most its element's, and wherever it is lower, the vacancy costs less by as much.", "An element's sites are numbered in the order in which the structure lists them."], "caution": "Some of these results are doubtful; see the notes after them.", "values": {"formation_energy_with_its_atom_put_in_its_element_eV": 1.65, "the_same_with_no_atom_moved_eV": 1.86, "element_as": "double hcp La (space group P6_3/mmc)", "change_of_net_moment_muB": null}, "structure": {"cell": {"a": 10.355, "c": 6.633}, "sites": [["La", "2b", "1/3", "2/3", 0], ["La", "6c", 0.1253, 0.8747, 0.215], ["La", "6c", 0.4634, 0.5366, 0.5159], ["Pd", "6c", 0.1883, 0.8117, 0.7599]], "relaxed_in": "r²SCAN", "starting_structure": "a calculated one from the Materials Project"}, "ground_state": {"method": "r²SCAN", "program": "dft", "energy_above_hull_meV_per_atom": 0, "magnetic_order": "none"}, "notes_on_the_results": {"notes": ["Of the sites that DFT relaxed, the cheapest is La3.", "Relaxing moves the nearest atoms: 2 Pd by 0.03 Å inwards.", "A learned potential (PET-OMat) gave DFT its first guesses, and found no other low minimum by pushing the atoms around this vacancy. From the undistorted crystal, DFT reached the same energy. Also relaxed: La1, 0.46 eV higher (its largest move is La's 0.25 Å); La2, 0.63 eV higher (its largest move is Pd's 0.22 Å). That comparison is only on the relaxation's coarser k-points.", "It came out with a moment of 0.9 μB, which isn't settled, since r²SCAN gives false moments to some non-magnetic metals."]}, "run_times": {"this_property": ["The learned potential PET-OMat, relaxations of a supercell with a vacancy (59 atoms, 3 defect positions): 42 s on 16 vCPUs (AMD EPYC).", "r²SCAN relaxation in a fixed cell, 9 runs (18 k-points): from 1.7 min (59 atoms, 4 steps) to 24 min (59 atoms, spin-polarised, 4 steps) on 16 vCPUs (AMD EPYC), summing to 90 min.", "r²SCAN single point, 12 runs: from 46 s (20 atoms, 324 k-points) to 23 min (59 atoms, 18 k-points, spin-polarised) on 16 vCPUs (AMD EPYC), summing to 3.2 h.", "r²SCAN single point (20 atoms, 54 k-points): 48 s on 4 vCPUs (AMD EPYC).", "r²SCAN single point (59 atoms, 108 k-points, spin-polarised): 21 min on 32 vCPUs (AMD EPYC).", "Together these used 86 vCPU-hours.", "Its runs, timed or not, include those on the perfect crystal, but not any shared ones behind its element's energy."]}}